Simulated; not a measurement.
{"material": "Mg₀.₂₅Zn₀.₇₅O/Mg₀.₁₂₅Zn₀.₈₇₅O on Mg₀.₂₅Zn₀.₇₅O(0001)", "family": "junctions of wurtzite nitrides and oxides", "design": {"substrate": "Mg0.25Zn0.75O", "face": "0001", "first": "Mg0.25Zn0.75O", "second": "Mg0.125Zn0.875O"}, "junction": "Mg₀.₂₅Zn₀.₇₅O/Mg₀.₁₂₅Zn₀.₈₇₅O on Mg₀.₂₅Zn₀.₇₅O(0001)", "substrate": "Mg0.25Zn0.75O", "face": "0001", "method": "VASP. Each layer is strained to the substrate's lattice and relaxed in r²SCAN+rVV10. Its band edges are HSE06's, plus the shift that spin–orbit coupling gives the valence edge in r²SCAN. A superlattice of the two, relaxed in r²SCAN, lines them up. An alloy's conduction edge is the centre of its lowest unfolded valley.", "check_against_measurements": {"summary": "Against ten measured wurtzite junctions, all with GaN or ZnO as one side, changes in the barrier for holes were worse than predicting none. That comes from ScAlN on GaN, which missed a second-hand value (Jin et al., 2020, as quoted by Lonergan et al., 2026) by 0.79 eV. Our DFT code gives the same barrier within 0.01, and the cause is unchecked. Scandium was left out of these rules after that was seen. The other nine missed by 0.07 on average, where their measured barriers average only 0.11 and none is over 0.25, so they miss the bar too. Of four barriers for electrons, two came out at about half the measured value, and one at over twice it. Larger barriers are unchecked, and the gaps weren't scored.", "properties": {"barrier for electrons": {"bar": "missed, with only four measured junctions against the six needed, which were 0.18 eV off on barriers that average 0.33", "least_change_taken_as_resolved": "0.35 eV"}, "barrier for holes": {"bar": "missed, with an error in a change of 0.25 eV, or 0.09 without one junction with scandium, where predicting no change has 0.17 and the bar is half of that", "least_change_taken_as_resolved": "0.35 eV"}}, "failed": {"barrier for holes, counting one junction with scandium, which was then left out of the family": "an error in a change of 0.25 eV, against a bar of 0.09 and 0.17 for predicting no change"}}, "limits": "The atoms are at rest and the interfaces abrupt. Each layer is taken as coherent and uniform, whether or not it could be grown so. This method's gaps are mostly too small, by up to about 0.3 eV in cubic III–V compounds, 0.5 in cubic II–VI ones and 0.9 in ZnO, so it can close a narrow gap that is really open. On this polar face the layers' polarisation gives them fields. The barriers are the steps at the interfaces, without those. An alloy's small cell can split its top valence bands without any strain, which lifts its valence edge. The small cell also mixes the valleys, so the conduction edge can lie 0.3 eV above the cell's lowest level, and is then uncertain by about 0.1. The line-up is the mean over two cuts of the alloy's cell, of which the first is shown.", "definition": "A barrier is the step in energy that a carrier meets in passing from the first layer into the second, as the mean of the superlattice's two interfaces. For electrons it is the second layer's conduction edge less the first's, and for holes the first layer's valence edge less the second's.", "barriers_eV": {"HSE06": {"electrons": -0.192, "holes": -0.1}, "HSE06 with spin–orbit coupling": {"electrons": -0.192, "holes": -0.102}}, "alignment_as_calculated": "of type I, with both carriers in the second layer, though its smaller barrier is near enough to zero for the method's error to change the type", "fields_along_0001_in_the_superlattices_layers_MV_per_cm": [0.1, -0.4], "first_layer": {"material": "Mg0.25Zn0.75O", "cell": "one special quasirandom structure of 32 atoms", "unstrained_a_by_Vegards_law_A": 3.23, "mean_strain_in_plane_percent": 0.0, "strain_along_growth_axis_percent": -0.36, "mean_tensile_stress_in_plane_GPa": -0.6, "mean_bond_lengths_A": {"Mg–O": 1.957, "Zn–O": 1.972}, "band_gap_eV": {"HSE06": 3.053, "HSE06 with spin–orbit coupling": 3.037}, "HSE06_valleys_above_conduction_edge_eV": {"Γ": [0.0], "U": [4.53, 4.57, 4.56], "M": [5.15, 5.17, 5.16], "K": [6.23]}, "r2SCAN_splitting_of_top_two_valence_bands_by_strain_and_the_cells_low_symmetry_eV": 0.036, "structure_before_relaxing": {"cell_A": [[6.46, 0.0, 0.0], [-3.23, 5.595, 0.0], [0.0, 0.0, 10.42]], "symbols": ["Mg", "O", "Zn", "O", "Zn", "O", "Zn", "O", "Zn", "O", "Mg", "O", "Zn", "O", "Zn", "O", "Zn", "O", "Zn", "O", "Mg", "O", "Zn", "O", "Zn", "O", "Zn", "O", "Mg", "O", "Zn", "O"], "positions_A": [[0.0, 1.865, 1.302], [0.0, 1.865, 3.256], [1.615, 0.932, 3.908], [1.615, 0.932, 0.651], [0.0, 1.865, 6.512], [0.0, 1.865, 8.466], [1.615, 0.932, 9.118], [1.615, 0.932, 5.861], [-1.615, 4.662, 1.302], [-1.615, 4.662, 3.256], [0.0, 3.73, 3.908], [0.0, 3.73, 0.651], [-1.615, 4.662, 6.512], [-1.615, 4.662, 8.466], [0.0, 3.73, 9.118], [0.0, 3.73, 5.861], [3.23, 1.865, 1.302], [3.23, 1.865, 3.256], [4.845, 0.932, 3.908], [4.845, 0.932, 0.651], [3.23, 1.865, 6.512], [3.23, 1.865, 8.466], [4.845, 0.932, 9.118], [4.845, 0.932, 5.861], [1.615, 4.662, 1.302], [1.615, 4.662, 3.256], [3.23, 3.73, 3.908], [3.23, 3.73, 0.651], [1.615, 4.662, 6.512], [1.615, 4.662, 8.466], [3.23, 3.73, 9.118], [3.23, 3.73, 5.861]]}, "structure_after_relaxing": {"cell_A": [[6.46, 0.0, 0.0], [-3.23, 5.595, 0.0], [0.0, 0.0, 10.383]], "symbols": ["Mg", "O", "Zn", "O", "Zn", "O", "Zn", "O", "Zn", "O", "Mg", "O", "Zn", "O", "Zn", "O", "Zn", "O", "Zn", "O", "Mg", "O", "Zn", "O", "Zn", "O", "Zn", "O", "Mg", "O", "Zn", "O"], "positions_A": [[0.001, 1.862, 1.269], [0.0, 1.882, 3.233], [1.591, 0.932, 3.885], [1.611, 0.938, 0.662], [-0.012, 1.869, 6.48], [-0.001, 1.865, 8.466], [1.628, 0.927, 9.069], [1.614, 0.934, 5.863], [-1.612, 4.671, 1.28], [-1.606, 4.663, 3.259], [-0.003, 3.728, 3.874], [0.004, 3.725, 0.678], [-1.62, 4.65, 6.467], [-1.614, 4.654, 8.451], [0.01, 3.74, 9.082], [0.01, 3.734, 5.839], [3.23, 1.852, 1.295], [3.228, 1.864, 3.276], [4.867, 0.941, 3.886], [4.851, 0.937, 0.667], [3.231, 1.866, 6.455], [3.231, 1.862, 8.423], [4.833, 0.923, 9.075], [4.837, 0.928, 5.863], [1.616, 4.672, 1.291], [1.607, 4.664, 3.273], [3.236, 3.745, 3.879], [3.23, 3.725, 0.671], [1.617, 4.663, 6.463], [1.62, 4.658, 8.43], [3.227, 3.718, 9.078], [3.219, 3.723, 5.859]]}}, "second_layer": {"material": "Mg0.125Zn0.875O", "cell": "one special quasirandom structure of 32 atoms", "unstrained_a_by_Vegards_law_A": 3.229, "mean_strain_in_plane_percent": 0.03, "strain_along_growth_axis_percent": -0.22, "mean_tensile_stress_in_plane_GPa": -0.2, "mean_bond_lengths_A": {"Mg–O": 1.958, "Zn–O": 1.971}, "band_gap_eV": {"HSE06": 2.761, "HSE06 with spin–orbit coupling": 2.743}, "HSE06_valleys_above_conduction_edge_eV": {"Γ": [0.0], "U": [4.67, 4.68, 4.67], "M": [5.25, 5.26, 5.25], "K": [6.54]}, "r2SCAN_splitting_of_top_two_valence_bands_by_strain_and_the_cells_low_symmetry_eV": 0.035, "structure_before_relaxing": {"cell_A": [[6.46, 0.0, 0.0], [-3.23, 5.595, 0.0], [0.0, 0.0, 10.422]], "symbols": ["Mg", "O", "Zn", "O", "Zn", "O", "Zn", "O", "Zn", "O", "Mg", "O", "Zn", "O", "Zn", "O", "Zn", "O", "Zn", "O", "Zn", "O", "Zn", "O", "Zn", "O", "Zn", "O", "Zn", "O", "Zn", "O"], "positions_A": [[0.0, 1.865, 1.303], [0.0, 1.865, 3.257], [1.615, 0.932, 3.908], [1.615, 0.932, 0.651], [0.0, 1.865, 6.514], [0.0, 1.865, 8.468], [1.615, 0.932, 9.119], [1.615, 0.932, 5.862], [-1.615, 4.662, 1.303], [-1.615, 4.662, 3.257], [0.0, 3.73, 3.908], [0.0, 3.73, 0.651], [-1.615, 4.662, 6.514], [-1.615, 4.662, 8.468], [0.0, 3.73, 9.119], [0.0, 3.73, 5.862], [3.23, 1.865, 1.303], [3.23, 1.865, 3.257], [4.845, 0.932, 3.908], [4.845, 0.932, 0.651], [3.23, 1.865, 6.514], [3.23, 1.865, 8.468], [4.845, 0.932, 9.119], [4.845, 0.932, 5.862], [1.615, 4.662, 1.303], [1.615, 4.662, 3.257], [3.23, 3.73, 3.908], [3.23, 3.73, 0.651], [1.615, 4.662, 6.514], [1.615, 4.662, 8.468], [3.23, 3.73, 9.119], [3.23, 3.73, 5.862]]}, "structure_after_relaxing": {"cell_A": [[6.46, 0.0, 0.0], [-3.23, 5.595, 0.0], [0.0, 0.0, 10.402]], "symbols": ["Mg", "O", "Zn", "O", "Zn", "O", "Zn", "O", "Zn", "O", "Mg", "O", "Zn", "O", "Zn", "O", "Zn", "O", "Zn", "O", "Zn", "O", "Zn", "O", "Zn", "O", "Zn", "O", "Zn", "O", "Zn", "O"], "positions_A": [[-0.0, 1.862, 1.273], [-0.0, 1.883, 3.238], [1.597, 0.937, 3.886], [1.608, 0.936, 0.663], [0.0, 1.875, 6.504], [0.0, 1.864, 8.481], [1.622, 0.923, 9.09], [1.609, 0.933, 5.866], [-1.615, 4.67, 1.288], [-1.607, 4.664, 3.267], [-0.0, 3.731, 3.88], [-0.0, 3.724, 0.677], [-1.611, 4.658, 6.489], [-1.616, 4.655, 8.464], [-0.0, 3.736, 9.101], [0.0, 3.729, 5.845], [3.23, 1.852, 1.29], [3.23, 1.865, 3.27], [4.863, 0.937, 3.886], [4.852, 0.936, 0.663], [3.23, 1.863, 6.481], [3.23, 1.859, 8.459], [4.838, 0.923, 9.09], [4.851, 0.933, 5.866], [1.614, 4.67, 1.288], [1.607, 4.664, 3.267], [3.23, 3.741, 3.88], [3.23, 3.725, 0.667], [1.612, 4.658, 6.489], [1.616, 4.655, 8.464], [3.23, 3.72, 9.092], [3.23, 3.729, 5.861]]}}, "superlattice_before_relaxing": {"cell_A": [[6.46, 0.0, 0.0], [-3.23, 5.595, 0.0], [0.0, 0.0, 31.177]], "symbols": ["Mg", "O", "Zn", "O", "Zn", "O", "Zn", "O", "Zn", "O", "Mg", "O", "Zn", "O", "Zn", "O", "Zn", "O", "Zn", "O", "Mg", "O", "Zn", "O", "Zn", "O", "Zn", "O", "Mg", "O", "Zn", "O", "Mg", "O", "Zn", "O", "Zn", "O", "Mg", "O", "Zn", "O", "Zn", "O", "Zn", "O", "Zn", "O", "Mg", "O", "Zn", "O", "Zn", "O", "Zn", "O", "Zn", "O", "Mg", "O", "Zn", "O", "Zn", "O", "Zn", "O", "Zn", "O", "Zn", "O", "Zn", "O", "Zn", "O", "Zn", "O", "Zn", "O", "Zn", "O", "Mg", "O", "Zn", "O", "Zn", "O", "Mg", "O", "Zn", "O", "Zn", "O", "Zn", "O", "Zn", "O"], "positions_A": [[0.001, 1.862, 1.269], [0.0, 1.882, 3.233], [1.591, 0.932, 3.885], [1.611, 0.938, 0.662], [-0.012, 1.869, 6.48], [-0.001, 1.865, 8.466], [1.628, 0.927, 9.069], [1.614, 0.934, 5.863], [-1.612, 4.671, 1.28], [-1.606, 4.663, 3.259], [-0.003, 3.728, 3.874], [0.004, 3.725, 0.678], [-1.62, 4.65, 6.467], [-1.614, 4.654, 8.451], [0.01, 3.74, 9.082], [0.01, 3.734, 5.839], [3.23, 1.852, 1.295], [3.228, 1.864, 3.276], [4.867, 0.941, 3.886], [4.851, 0.937, 0.667], [3.231, 1.866, 6.455], [3.231, 1.862, 8.423], [4.833, 0.923, 9.075], [4.837, 0.928, 5.863], [1.616, 4.672, 1.291], [1.607, 4.664, 3.273], [3.236, 3.745, 3.879], [3.23, 3.725, 0.671], [1.617, 4.663, 6.463], [1.62, 4.658, 8.43], [3.227, 3.718, 9.078], [3.219, 3.723, 5.859], [0.001, 1.862, 11.652], [0.0, 1.882, 13.616], [1.591, 0.932, 14.267], [1.611, 0.938, 11.045], [-1.612, 4.671, 11.663], [-1.606, 4.663, 13.642], [-0.003, 3.728, 14.257], [0.004, 3.725, 11.061], [3.23, 1.852, 11.678], [3.228, 1.864, 13.659], [4.867, 0.941, 14.269], [4.851, 0.937, 11.049], [1.616, 4.672, 11.674], [1.607, 4.664, 13.656], [3.236, 3.745, 14.262], [3.23, 3.725, 11.054], [-0.0, 1.862, 16.848], [-0.0, 1.883, 18.813], [1.597, 0.937, 19.461], [1.608, 0.936, 16.237], [0.0, 1.875, 22.078], [0.0, 1.864, 24.055], [1.622, 0.923, 24.664], [1.609, 0.933, 21.44], [-1.615, 4.67, 16.862], [-1.607, 4.664, 18.841], [-0.0, 3.731, 19.455], [-0.0, 3.724, 16.251], [-1.611, 4.658, 22.063], [-1.616, 4.655, 24.038], [-0.0, 3.736, 24.675], [0.0, 3.729, 21.42], [3.23, 1.852, 16.864], [3.23, 1.865, 18.844], [4.863, 0.937, 19.461], [4.852, 0.936, 16.237], [3.23, 1.863, 22.056], [3.23, 1.859, 24.033], [4.838, 0.923, 24.664], [4.851, 0.933, 21.44], [1.614, 4.67, 16.862], [1.607, 4.664, 18.841], [3.23, 3.741, 19.454], [3.23, 3.725, 16.241], [1.612, 4.658, 22.063], [1.616, 4.655, 24.038], [3.23, 3.72, 24.666], [3.23, 3.729, 21.436], [-0.0, 1.862, 27.249], [-0.0, 1.883, 29.214], [1.597, 0.937, 29.862], [1.608, 0.936, 26.639], [-1.615, 4.67, 27.264], [-1.607, 4.664, 29.242], [-0.0, 3.731, 29.856], [-0.0, 3.724, 26.653], [3.23, 1.852, 27.265], [3.23, 1.865, 29.245], [4.863, 0.937, 29.862], [4.852, 0.936, 26.639], [1.614, 4.67, 27.264], [1.607, 4.664, 29.242], [3.23, 3.741, 29.856], [3.23, 3.725, 26.643]]}, "superlattice_after_relaxing": {"cell_A": [[6.46, 0.0, 0.0], [-3.23, 5.595, 0.0], [0.0, 0.0, 31.177]], "symbols": ["Mg", "O", "Zn", "O", "Zn", "O", "Zn", "O", "Zn", "O", "Mg", "O", "Zn", "O", "Zn", "O", "Zn", "O", "Zn", "O", "Mg", "O", "Zn", "O", "Zn", "O", "Zn", "O", "Mg", "O", "Zn", "O", "Mg", "O", "Zn", "O", "Zn", "O", "Mg", "O", "Zn", "O", "Zn", "O", "Zn", "O", "Zn", "O", "Mg", "O", "Zn", "O", "Zn", "O", "Zn", "O", "Zn", "O", "Mg", "O", "Zn", "O", "Zn", "O", "Zn", "O", "Zn", "O", "Zn", "O", "Zn", "O", "Zn", "O", "Zn", "O", "Zn", "O", "Zn", "O", "Mg", "O", "Zn", "O", "Zn", "O", "Mg", "O", "Zn", "O", "Zn", "O", "Zn", "O", "Zn", "O"], "positions_A": [[-0.005, 1.856, 1.279], [-0.005, 1.884, 3.235], [1.59, 0.931, 3.88], [1.599, 0.934, 0.66], [-0.008, 1.873, 6.473], [0.002, 1.867, 8.458], [1.629, 0.931, 9.07], [1.621, 0.939, 5.859], [-1.61, 4.66, 1.276], [-1.609, 4.659, 3.257], [-0.012, 3.727, 3.878], [-0.005, 3.705, 0.647], [-1.616, 4.652, 6.464], [-1.611, 4.658, 8.448], [0.011, 3.739, 9.082], [0.018, 3.741, 5.836], [3.225, 1.851, 1.28], [3.224, 1.863, 3.265], [4.86, 0.936, 3.881], [4.851, 0.933, 0.662], [3.236, 1.87, 6.454], [3.233, 1.865, 8.418], [4.836, 0.928, 9.075], [4.837, 0.929, 5.861], [1.598, 4.66, 1.283], [1.594, 4.658, 3.267], [3.227, 3.744, 3.875], [3.223, 3.726, 0.661], [1.623, 4.668, 6.466], [1.619, 4.663, 8.427], [3.228, 3.724, 9.075], [3.218, 3.725, 5.857], [0.005, 1.86, 11.669], [0.004, 1.893, 13.633], [1.608, 0.938, 14.268], [1.61, 0.94, 11.048], [-1.605, 4.67, 11.668], [-1.599, 4.665, 13.649], [0.005, 3.743, 14.271], [0.008, 3.716, 11.062], [3.235, 1.855, 11.67], [3.234, 1.871, 13.648], [4.86, 0.939, 14.268], [4.861, 0.939, 11.05], [1.619, 4.67, 11.672], [1.609, 4.665, 13.651], [3.235, 3.746, 14.265], [3.236, 3.729, 11.049], [0.002, 1.858, 16.867], [0.001, 1.886, 18.824], [1.601, 0.936, 19.461], [1.605, 0.934, 16.246], [0.0, 1.874, 22.074], [-0.001, 1.864, 24.052], [1.619, 0.924, 24.666], [1.611, 0.932, 21.441], [-1.601, 4.661, 16.866], [-1.6, 4.66, 18.845], [0.001, 3.731, 19.465], [0.002, 3.706, 16.231], [-1.611, 4.658, 22.065], [-1.615, 4.656, 24.041], [-0.001, 3.732, 24.677], [0.0, 3.73, 21.422], [3.232, 1.852, 16.861], [3.231, 1.866, 18.843], [4.861, 0.935, 19.461], [4.86, 0.935, 16.246], [3.23, 1.863, 22.058], [3.229, 1.859, 24.037], [4.84, 0.925, 24.666], [4.85, 0.932, 21.441], [1.606, 4.661, 16.865], [1.602, 4.66, 18.845], [3.231, 3.743, 19.454], [3.233, 3.728, 16.246], [1.612, 4.658, 22.065], [1.614, 4.656, 24.041], [3.229, 3.722, 24.665], [3.23, 3.73, 21.437], [-0.002, 1.858, 27.263], [-0.004, 1.893, 29.228], [1.601, 0.938, 29.858], [1.601, 0.937, 26.644], [-1.614, 4.667, 27.262], [-1.607, 4.664, 29.243], [-0.003, 3.743, 29.863], [-0.002, 3.714, 26.657], [3.228, 1.852, 27.259], [3.227, 1.87, 29.239], [4.852, 0.938, 29.859], [4.855, 0.937, 26.644], [1.61, 4.668, 27.261], [1.601, 4.664, 29.243], [3.226, 3.744, 29.855], [3.228, 3.727, 26.642]]}, "run_times": ["r²SCAN+rVV10 relaxation of a strained layer in VASP, 2 runs (32 atoms): 2,422 to 3,222 s each on 16 vCPUs (AMD EPYC).", "r²SCAN and HSE06 levels of a strained layer in VASP, 2 runs (32 atoms): 3,749 to 4,383 s each on 16 vCPUs (AMD EPYC, Intel Xeon).", "r²SCAN levels of a strained layer, without and with spin–orbit coupling, in VASP, 2 runs (32 atoms): 1,110 to 1,264 s each on 16 vCPUs (AMD EPYC, Intel Xeon).", "r²SCAN relaxation of the superlattice in VASP, 2 runs (96 atoms): 1,370 to 2,148 s each on 60 vCPUs (AMD EPYC)."]}